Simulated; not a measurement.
{"formula": "BaSr2S3", "space_group": "P-3m1", "property": "dielectric response", "method": {"name": "r²SCAN perturbation theory for the field, and r²SCAN+rVV10 finite displacements for the vibrations, at 0 K", "program": "dft", "known_error": "In our tests against measurements, in r²SCAN, electronic permittivities of main-group and closed-shell compounds were typically 4% too high (65 crystals), and static ones under 20 were 4% off (85, mostly measured at room temperature)."}, "notes": ["The indices and the reflectance, at normal incidence, hold well below the gap and above the vibrations, and the polarisability is by Clausius and Mossotti's relation. A single permittivity is a mean over directions, and the single index and the reflectance follow from the mean electronic permittivity. The principal indices are listed lowest first, and the birefringence is their spread.", "Tensors have x along a and y in the plane of a and b, and a Born tensor is that of the atom at its site's listed position, with a row for each direction of the field. An element's sites are numbered in the structure's order.", "The listed frequencies are harmonic, at Γ and transverse, with each degenerate set given once. Stability away from Γ wasn't calculated.", "The remaining notes are on the crystal's structure and ground state.", "The gap in r²SCAN+rVV10 is typically 20 to 30% too narrow, by our tests."], "values": {"static_permittivity": 11.0, "electronic_permittivity": 4.36, "ionic_permittivity": 6.68, "refractive_index": 2.09, "principal_refractive_indices": [2.088, 2.088, 2.091], "birefringence": 0.004, "reflectance_below_the_gap": 0.124, "electronic_polarisability_Å3_per_formula_unit": 21.9, "static_permittivity_tensor": [[11.0, 0, 0], [0, 11.0, 0], [0, 0, 11.1]], "electronic_permittivity_tensor": [[4.36, 0, 0], [0, 4.36, 0], [0, 0, 4.37]], "born_charges_e": [{"site": "Ba", "mean": 2.56, "tensor": [[2.53, 0, 0], [0, 2.53, 0], [0, 0, 2.6]]}, {"site": "Sr", "mean": 2.37, "tensor": [[2.38, 0, 0], [0, 2.38, 0], [0, 0, 2.37]]}, {"site": "S1", "mean": -2.38, "tensor": [[-2.39, 0, 0], [0, -2.39, 0], [0, 0, -2.38]]}, {"site": "S2", "mean": -2.46, "tensor": [[-2.45, 0, 0], [0, -2.45, 0], [0, 0, -2.48]]}], "infrared_active_frequencies_cm-1": [77, 127, 175, 178, 185, 256], "permittivity_that_each_adds": [0.07, 0.07, 3.52, 2.17, 0.85, 0.0], "other_optical_frequencies_cm-1": [90, 143, 183, 262], "highest_polar_longitudinal_frequency_cm-1": 281}, "structure": {"cell": {"a": 4.338, "c": 10.658}, "sites": [["Ba", "1a", 0, 0, 0], ["Sr", "2d", "1/3", "2/3", 0.3396], ["S", "1b", 0, 0, 0.5], ["S", "2d", "1/3", "2/3", 0.8206]], "relaxed_in": "r²SCAN+rVV10", "starting_structure": "a calculated one from the Open Quantum Materials Database"}, "ground_state": {"method": "r²SCAN+rVV10", "program": "dft", "energy_above_hull_meV_per_atom": 12, "magnetic_order": "none"}, "notes_on_the_results": {"notes": ["Of the 6.68 that the ions add to the mean permittivity, 3.52 comes from the vibration at 175 cm⁻¹ (kinetic energy 82% S and 11% Sr), 2.17 from that at 178 cm⁻¹ (74% S and 23% Sr) and 0.85 from that at 185 cm⁻¹ (88% S and 11% Sr). The polar vibrations' mean frequency, weighted by what each adds and taken over inverse squares, is 176 cm⁻¹. That leaves out those under 127 cm⁻¹, which together add only 0.07.", "The lowest optical vibration's kinetic energy is 59% Ba and 34% Sr, and the highest one's 83% S and 17% Sr.", "The structure's symmetry forbids piezoelectricity."]}, "run_times": {"this_property": ["r²SCAN+rVV10 finite-difference Γ-point phonons with their ground state (6 atoms, 72 k-points): 17 s on 16 vCPUs (AMD EPYC).", "r²SCAN DFPT permittivity and Born charges with their ground state (6 atoms, 72 k-points, further k-points of its own for the field's response): 20 s on 4 vCPUs (AMD EPYC).", "Together these used 5.9 vCPU-minutes."]}}